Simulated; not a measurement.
{"formula": "Cu2RuO5", "space_group": "C2/m", "property": "surface energy and work function", "of": {"face": "(0 0 1)", "termination": "O, with Ru at 1.74 Å beneath it as cut"}, "method": {"name": "r²SCAN on a slab", "program": "dft", "known_error": "In our r²SCAN tests on four faces of Fe and Ni, work functions were 0.25 to 1.0 eV too low, and Fe's mean surface energy matched measurement; other magnets' are untested."}, "notes": ["The slab was started in the crystal's magnetic order, and no other was tried at the face.", "The surface stress is rough: in our test on one face of a metal, it went from 0.8 to 1.9 N/m with the mesh and the thickness.", "The moments are sizes, for each element's outermost atoms, however deep those lie. Each is within a sphere whose radius is about 0.4 of its atom's shortest bond, so a change in that bond at the face changes the value by that alone.", "The cut isn't flat, but goes round some atoms.", "The cut breaks 6.6 Cu–O (1.90 Å) bonds per nm², for the two new faces together.", "The slab is bare and stoichiometric. A learned potential (PET-OMat) chose its cut and starting positions, from which r²SCAN relaxed it. A reconstruction may have been missed, and no other thickness was tried.", "The remaining notes are on the crystal's structure and ground state.", "r²SCAN binds monovalent Cu in oxides too weakly against divalent Cu and the metal, by about 0.1 eV for each Cu atom in our test against measurement. So it makes Cu₂O unstable against CuO and Cu, though the real one is stable.", "r²SCAN can choose the wrong magnetic order, or give one to a crystal that really has none."], "caution": "The crystal's structure or ground state is in some doubt; see the notes after the results.", "values": {"surface_energy_J_per_m2": 0.46, "work_function_eV": 5.93, "tensile_surface_stress_averaged_over_directions_N_per_m": -0.8, "outer_atoms_move_out_from_slab_middle_A": {"O": 0.06}, "moment_within_spheres_of_topmost_atoms_μB": {"Ru": 0.47, "Cu": 0.34}, "their_moment_within_spheres_in_the_crystal_μB": {"Ru": 0.65, "Cu": 0.52}}, "structure": {"cell": {"a": 9.551, "b": 6.343, "c": 8.154, "beta": 121.36}, "sites": [["Cu", "4e", 0.25, 0.25, 0], ["Cu", "4i", 0.0502, 0, 0.1997], ["Ru", "4i", 0.391, 0, 0.6848], ["O", "4i", 0.156, 0, 0.0367], ["O", "4i", 0.2547, 0, 0.4352], ["O", "4i", 0.3033, 0, 0.8266], ["O", "8j", 0.0302, 0.2792, 0.7615]], "relaxed_in": "r²SCAN", "starting_structure": "a calculated one from the Open Quantum Materials Database", "slab": {"atoms": 64, "thickness_A": 13.9, "surface_cell": {"a": 6.34, "b": 9.55, "gamma": 90.0}}}, "ground_state": {"method": "r²SCAN", "program": "dft", "energy_above_hull_meV_per_atom": 110, "magnetic_order": "antiferromagnetic"}, "notes_on_the_results": {"notes": ["The remaining notes are on the crystal's structure and ground state.", "Against the structure on which the magnetic orders were first compared, the lowest one's relaxation shifts atoms by up to 0.15 Å.", "Without a U, the gap in r²SCAN of a compound with moments on an open d shell can be several times too narrow.", "The ground state leaves out spin–orbit coupling, which is strong on Ru, and can change or remove the moments, and with them the order and any gap."]}, "run_times": {"this_property": ["The learned potential PET-OMat, first guess at the structure, which DFT may not use (32 atoms): 13 s on 4 vCPUs (AMD EPYC).", "The learned potential PET-OMat, screening and relaxations of candidate slabs, 4 runs: from 2.6 min (at most 96 atoms, 1 face) to 8.1 min (at most 133 atoms, 4 faces) on 16 vCPUs, summing to 23 min.", "r²SCAN relaxation in a fixed cell, 4 runs (spin-polarised, cell with vacuum): from 3.5 min (64 atoms, 24 k-points, 11 steps) to 26 min (96 atoms, 20 k-points, 19 steps) on 16 vCPUs, summing to 51 min.", "r²SCAN single point, 6 runs (spin-polarised): from 2.3 min (32 atoms, 560 k-points) to 9.0 min (96 atoms, 40 k-points, cell with vacuum) on 16 vCPUs, summing to 27 min.", "r²SCAN single point with band energies, 2 runs (96 atoms, spin-polarised, cell with vacuum): 13 min (40 k-points, bands at 17 k-points) and 15 min (36 k-points, bands at 14 k-points) on 16 vCPUs.", "Together these used 34 vCPU-hours.", "These runs were for 3 cuts of its faces together."]}}